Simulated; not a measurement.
{"formula": "FeScIrO6", "space_group": "P-31c", "property": "a calculation that gave no result", "of": {"calculation": "magnetocrystalline anisotropy", "settings": {"functional": "r2SCAN", "self-consistent": false}}, "method": {"name": "magnetocrystalline anisotropy, for the crystal as relaxed in r²SCAN+U (U = 2.5 eV on Fe)", "program": "dft"}, "notes": ["The remaining notes are on the crystal's structure and ground state.", "The magnetic orders were compared without spin–orbit coupling, which is strong on Ir, and can change which is lowest.", "r²SCAN+U can choose the wrong magnetic order, or give one to a crystal that really has none."], "caution": "The crystal's structure or ground state is in some doubt; see the notes after the results.", "structure": {"cell": {"a": 5.09, "c": 8.705}, "sites": [["Fe", "2b", 0, 0, 0], ["Sc", "2c", "1/3", "2/3", 0.25], ["Ir", "2d", "2/3", "1/3", 0.25], ["O", "12i", 0.0224, 0.3476, 0.6263]], "relaxed_in": "r²SCAN+U (U = 2.5 eV on Fe)", "starting_structure": "a calculated one from the Alexandria database"}, "ground_state": {"method": "r²SCAN+U", "program": "dft", "energy_above_hull_meV_per_atom": 99, "magnetic_order": "ferrimagnetic"}, "notes_on_the_results": {"notes": ["The anisotropy is not settled, since the spins' response to spin–orbit coupling comes out unstable. An unstable response may be the method's fault, or the calculated collinear order may be no minimum.", "The remaining notes are on the crystal's structure and ground state.", "The crystal has moments on Ir, which has no U, and in our tests on such compounds so narrow a gap in r²SCAN+U was typically a seventh of HSE06's."]}, "run_times": {"this_calculation": ["r²SCAN single point with force-theorem magnetic anisotropy, stopped by an error, 3 runs (18 atoms, 75 k-points, spin-polarised): 14 to 33 s each on 16 vCPUs (AMD EPYC), summing to 68 s."]}}